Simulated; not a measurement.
{"formula": "Pr2NiO4", "space_group": "I4/mmm", "property": "dielectric response", "method": {"name": "r²SCAN+U (U = 2.4 eV on Ni) finite displacements for the vibrations and the Born charges, by forces and Berry phases, and HSE06 perturbation theory for the electronic permittivity, at 0 K, in its magnetic order and averaged over that order's domains", "program": "our DFT code", "known_error": "In our tests of this method on magnetic insulators in which HSE06 gave a value, most of them with a U, the electronic permittivity was typically 5% from the measured one (12 crystals, whose mean errors reached 10%), and the static one typically 7% (15, many measured at room temperature, whose mean errors reached 21%), but no tested crystal had 4f in the core."}, "notes": ["Perturbation theory here doesn't take r²SCAN with spin, so the electronic permittivity is HSE06's, on the same structure.", "The indices and the reflectance, at normal incidence, hold well below the gap and above the vibrations, and the polarisability is by Clausius and Mossotti's relation. A single permittivity is a mean over directions, and the single index and the reflectance follow from the mean electronic permittivity. The principal indices are listed lowest first, and the birefringence is their spread.", "Tensors have x along a and y in the plane of a and b, and a Born tensor is that of the atom at its site's listed position, with a row for each direction of the field. An element's sites are numbered in the structure's order.", "The listed frequencies are harmonic, at Γ and transverse, with each degenerate set given once. Stability away from Γ wasn't calculated.", "The remaining notes are on the crystal's structure and ground state.", "A real form can lie above another if it is made at high pressure or temperature. DFT can also misrank two forms, as r²SCAN puts rutile above anatase, and hcp Co above bcc.", "Pr is calculated as trivalent, with its 4f electrons held in the core, so their moment and levels are left out. Its PAW file is pslibrary's, regenerated with an added f projector that was set by agreement with VASP.", "Pr's filled 4f level can really lie above the anions' bands, and narrow the gap greatly.", "In our tests on oxides of divalent Mn or Ni, the gap in r²SCAN with a U was mostly too narrow, by up to 1.8 eV.", "r²SCAN+U can choose the wrong magnetic order, or give one to a crystal that really has none."], "caution": "The crystal's structure or ground state is in some doubt; see the notes after the results.", "values": {"static_permittivity": 37.8, "electronic_permittivity": 4.67, "ionic_permittivity": 33.1, "refractive_index": 2.16, "principal_refractive_indices": [2.128, 2.128, 2.228], "birefringence": 0.1, "reflectance_below_the_gap": 0.135, "electronic_polarisability_Å3_per_formula_unit": 12.1, "static_permittivity_tensor": [[47.1, 0, 0], [0, 47.1, 0], [0, 0, 19.2]], "electronic_permittivity_tensor": [[4.53, 0, 0], [0, 4.53, 0], [0, 0, 4.97]], "born_charges_e": [{"site": "Pr", "mean": 4.04, "tensor": [[3.76, 0, 0], [0, 3.76, 0], [0, 0, 4.59]]}, {"site": "Ni", "mean": 1.76, "tensor": [[1.73, 0, 0], [0, 1.73, 0], [0, 0, 1.83]]}, {"site": "O1", "mean": -2.36, "tensor": [[-2.45, 0, 0], [0, -2.36, 0], [0, 0, -2.27]]}, {"site": "O2", "mean": -2.56, "tensor": [[-2.22, 0, 0], [0, -2.22, 0], [0, 0, -3.23]]}], "infrared_active_frequencies_cm-1": [99, 159, 216, 284, 363, 509, 709], "permittivity_that_each_adds": [26.6, 0.0, 0.0, 4.61, 1.56, 0.15, 0.2], "other_optical_frequencies_cm-1": [75, 234, 242, 280, 474], "highest_polar_longitudinal_frequency_cm-1": 743}, "structure": {"cell": {"a": 3.849, "c": 12.441}, "sites": [["Pr", "4e", 0, 0, 0.3645], ["Ni", "2a", 0, 0, 0], ["O", "4c", 0, 0.5, 0], ["O", "4e", 0, 0, 0.1767]], "relaxed_in": "r²SCAN+U (U = 2.4 eV on Ni)", "starting_structure": "a calculated one from the Materials Project"}, "ground_state": {"method": "r²SCAN+U", "program": "our DFT code", "energy_above_hull_meV_per_atom": 21, "magnetic_order_without_4f_moments": "antiferromagnetic"}, "notes_on_the_results": {"notes": ["Of the 33.1 that the ions add to the mean permittivity, 26.6 comes from the vibration at 99 cm⁻¹ (kinetic energy 72% O and 19% Pr) and 4.61 from that at 284 cm⁻¹ (84% O and 12% Pr). The polar vibrations' mean frequency, weighted by what each adds and taken over inverse squares, is 109 cm⁻¹.", "The lowest optical vibration's kinetic energy is 94% Pr, and the highest one's 84% O and 16% Ni.", "The structure's symmetry forbids piezoelectricity.", "For comparison, the crystal was relaxed again and calculated wholly in PBEsol, with a U of 6.2 eV on Ni. Its volume there is 1.4% smaller. Its gap on the k-mesh is then 1.48 eV. That gives a mean electronic permittivity of 5.41 and a static one of 49.5, with the lowest vibration at 70 cm⁻¹. That relaxation, and any run in PBEsol with phonons or Berry phases, count in this record's times, but not in its values.", "The remaining notes are on the crystal's structure and ground state.", "Another structure of this formula, a measured one (COD 1006010) in space group Cmce, lies 8 meV per atom below the crystal."]}, "run_times": {"this_property": ["Our DFT code, r²SCAN+U finite-difference Γ-point phonons with their ground state (14 atoms, 96 k-points, spin-polarised): 7.4 min on 16 vCPUs (AMD EPYC).", "Our DFT code, r²SCAN+U single point with Berry-phase polarisation, 11 runs (14 atoms, 6×6×6 k-mesh, spin-polarised): 8 to 31 s each on 16 vCPUs (AMD EPYC), summing to 3.6 min.", "Our DFT code, HSE06 single point (14 atoms, 36 k-points, spin-polarised): 1.7 min on 16 vCPUs (AMD EPYC).", "Our DFT code, HSE06 DFPT permittivity and Born charges with their ground state (14 atoms, 36 k-points, spin-polarised): 7.5 min on 32 vCPUs (AMD EPYC).", "Our DFT code, PBEsol+U single point, 2 runs (14 atoms, spin-polarised): 13 s (75 k-points) and 29 s (200 k-points) on 4 vCPUs (AMD EPYC).", "Our DFT code, PBEsol+U relaxation (14 atoms, 75 k-points, spin-polarised, 6 steps): 30 s on 16 vCPUs (AMD EPYC).", "Our DFT code, PBEsol+U single point with band energies (14 atoms, 200 k-points, bands at 63 k-points, spin-polarised): 10 s on 16 vCPUs (AMD EPYC).", "Our DFT code, PBEsol+U single point with band energies (14 atoms, 200 k-points, bands at 8 k-points, spin-polarised): 35 s on 4 vCPUs (AMD EPYC).", "Our DFT code, PBEsol+U DFPT Γ-point phonons, permittivity and Born charges with their ground state (14 atoms, 96 k-points, 384-point k-mesh for the field's response in a reduced basis, spin-polarised): 5.9 min on 16 vCPUs (AMD EPYC).", "Together these used 9.2 vCPU-hours."]}}